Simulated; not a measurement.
{"formula": "MgCd3S4", "space_group": "P-43m", "property": "point defect", "of": {"defect": "Li on Mg's site"}, "method": {"name": "r²SCAN+rVV10 supercell at one k-point, searched from several starting structures in PBEsol, corrected for its size, and set against HSE06's band edges", "program": "VASP 6.6.1, with our DFT code for the band edges and the permittivity, and pydefect 0.10.1 for the correction", "known_error": "Twenty-four acceptors' levels were 0.26 eV from measured ones on average, and mostly too deep, and localised holes were up to 0.8 eV too deep; formation energies were 0.5 eV off for Schottky and Frenkel pairs, nearly all in halides, and a like calculation of neutral oxygen vacancies was 0.8 eV off."}, "notes": ["Charges from +3 to −1 were calculated, in a supercell of 48 atoms whose images lie 10.0 Å apart. There, at one mean-value k-point, away from Γ, VASP relaxed 16 defect structures with PBEsol, and then, with r²SCAN+rVV10, the best at each charge that the defect held. A relaxation stops, often at its first step in the second functional, once it is predicted to gain under 4 meV more in the first or 8 meV in the second, and that gain is counted. One that runs out of steps may have up to 50 meV left. The size correction (after Kumagai and Oba) uses a static permittivity of 8.1.", "The remaining notes are on the crystal's structure and ground state.", "The gap in r²SCAN+rVV10 is typically 20 to 30% too narrow, by our tests."], "caution": "Some of these results are doubtful; see the notes after them.", "structure": {"cell": {"a": 5.798}, "sites": [["Mg", "1a", 0, 0, 0], ["Cd", "3c", 0, 0.5, 0.5], ["S", "4e", 0.2435, 0.2435, 0.2435]], "relaxed_in": "r²SCAN+rVV10", "starting_structure": "a calculated one from the Alexandria database"}, "values": {"host_band_gap_eV": 2.7, "stable_charges": [1, 0, -1], "transition_levels": [{"charges": "+1/0", "above_valence_band_eV": 0.33, "below_conduction_band_eV": 2.36}, {"charges": "0/-1", "above_valence_band_eV": 0.5, "below_conduction_band_eV": 2.2, "kind": "hole localised at the defect"}], "formation_energy_with_fermi_level_at_valence_band_top_eV": {"+1": 0.87, "0": 1.2, "-1": 1.7}, "formation_energy_with_fermi_level_in_mid_gap_eV": 0.36, "growth_for_these_energies": {"favours_the_defect": "most", "chemical_potentials_from_elements_at_0_K_eV": {"Li": -2.26, "Mg": -3.38}, "in_equilibrium_with": ["the phases into which the crystal would decompose, in its place", "solid MgS from the Materials Project", "solid Li₂S from the Materials Project", "solid MgS₂ (structure by analogy)"]}, "unpaired_electrons": {"+1": 0, "0": 1, "-1": 0}, "capture_of_a_carrier": {"charge_before": 0, "captures": "electron", "zero_phonon_line_eV": 2.2, "relaxation_energy_eV": 0.67, "mean_phonon_energy_meV": 22, "huang_rhys_factor": 29.8, "classical_barrier_to_nonradiative_capture_eV": 0.87, "emission_peak_if_radiative_eV": 1.53, "emission_width_at_300_K_eV": 0.45}}, "ground_state": {"method": "r²SCAN+rVV10", "program": "our DFT code", "energy_above_hull_meV_per_atom": 17, "magnetic_order": "none"}, "notes_on_the_results": {"notes": ["Aligned by the mean electrostatic potential, HSE06's valence-band top lies 0.38 eV below r²SCAN+rVV10's, and its conduction-band bottom 0.22 eV above r²SCAN+rVV10's, whose gap is 2.09 eV with the supercell's settings. Unless it is said below, a deep level stays put while those edges move, so its depth changes by that edge's shift.", "At the level (0/−1) the hole is localised on a single S (one with 3 Cd and 1 Li neighbours). Its energy is taken from the orbital that it empties, in the distorted cell with that orbital filled, since r²SCAN would spread it out, and moves with the valence-band top from r²SCAN to HSE06.", "At a charge of −1, it has 4 S at 2.40 to 2.43 Å, where Mg had 4 S at 2.45 Å. At a charge of +1, it has 4 S at 2.29 to 2.41 Å, where Mg had 4 S at 2.45 Å, and lies 0.5 Å off the site, and 2 S atoms have moved 1.0 Å off their sites, and two S have formed a bond of 2.11 Å. At a charge of 0 the defect has the localised hole. 67% of its orbital is on one S. The S's bond to Li, of 2.43 Å, lengthens by 0.58 Å, and its 3 bonds to Cd, of 2.50 Å, lengthen by 0.08 Å. The S moves 0.40 Å relative to those neighbours.", "These energies put the crystal 17 meV per atom above its competing phases of other formulas, which is within the functional's error, so it is taken as level with them, which narrows the chemical potentials' range or fixes them.", "At a charge of 0 the defect can capture an electron from the conduction-band bottom, which frees 2.20 eV. The atoms then move, by 4.6 amu^½ Å in mass-weighted distance, and give 0.67 eV to phonons, so the emission peaks at 1.53 eV. Of that relaxation, 0.16 eV is the correction for the cell's size, mostly for the ions' polarisation beyond it. The motion and its forces are only those within the cell. By the forces that set off that motion, the phonons' mean energy is 22 meV, and so the Huang–Rhys factor is 30. That makes the band 0.29 eV wide at half its height in the cold, and 0.45 eV at 300 K. The two states' parabolas cross 0.87 eV up, which is the classical barrier to capture without light. Any error in HSE06's gap passes into these energies. Stiff modes rule the phonons' mean energy, so the Huang–Rhys factor is a lower bound. In our tests in GaN, this method's emission peaks were 0.15 to 0.9 eV too low.", "With the Fermi level less than 0.99 eV below the conduction-band bottom its energy is below zero, so it would form until it had pushed the Fermi level back.", "The charge 0 is stable by only 0.08 eV, which is within this method's error, so it may not be stable at all. This Li has no valence electron left to give once the defect's charge is −1, so at +1 the further holes are on the host's atoms. Only the nearest neighbours are listed, so longer bonds may be left out. HSE06 often makes so wide a gap too narrow, by a few tenths of an eV or, in the widest, by over 2 eV, so levels may lie further from one edge or both than is given, and one just inside the true gap may be missed. The edges' error also passes into the formation energies of charged states, and of those with a shallow or localised carrier."]}, "run_times": {"this_property": ["Our DFT code, r²SCAN single point, 2 runs (8 atoms): 6 s (54 k-points) and 8 s (256 k-points) on 4 vCPUs (AMD EPYC).", "Our DFT code, r²SCAN single point with band energies, 3 runs (8 atoms): from 7 s (54 k-points, bands at 2 k-points) to 9 s (54 k-points, bands at 19 k-points) on 4 vCPUs (AMD EPYC), summing to 24 s.", "Our DFT code, HSE06 single point (8 atoms, 54 k-points): 14 s on 16 vCPUs (AMD EPYC).", "Our DFT code, r²SCAN DFPT Γ-point phonons, permittivity and Born charges with their ground state (8 atoms, 5×5×5 k-mesh, further k-points of its own for the field's response): 25 s on 16 vCPUs (AMD EPYC).", "pydefect, finite-size charge corrections, 24 runs: 2 to 3 s each on 4 vCPUs (AMD EPYC), summing to 53 s.", "Its runs, timed or not, include those on the perfect crystal, and any on an element, but not those behind its hull of competing phases."]}}